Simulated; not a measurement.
{"title": "Diffusion of Ag through Ni₂Al₃, by Al vacancies", "series": ["Ag in intermetallic compounds, on a host atom's site", "Guests in Ni₂Al₃, on the Al site"], "method": "Plane-wave PAW DFT in our DFT code, in a neutral periodic cell of the ideal crystal, of fixed size, at 0 K, with no zero-point energy or spin–orbit coupling. The learned potential PET-MAD-S 1.6 proposed starting structures, and gives none of the values. r²SCAN relaxed them with quicker settings: a 2×2×2 k-mesh, a smearing of 0.2 eV, coarser grids, larger cores for a host's late metals, and plane waves that fade out around 390 eV. r²SCAN's energies are single points at those structures, on a 6×6×6 mesh (interpolated from a coarser one) with that cutoff at 510 eV and a search for lower electronic and magnetic states, and are extrapolated from a smearing of 0.1 eV to none. PBEsol, RPBE and optB86b-vdW gave single points on the coarse mesh, with spin only where r²SCAN has moments and with those structures stretched to each one's own lattice, and take r²SCAN's correction for the mesh.", "search": "The potential found 25 forms and tried 73 paths between them. r²SCAN then made 18 relaxations, screened the saddles that could matter by single points, and made 8 climbing-image elastic bands, from bent starts. No saddle's vibrations were calculated. The search allows one vacancy, within 5.2 Å of the guest, and at most one host atom on a wrong site, so it leaves out clusters of vacancies. This is diffusion through the perfect lattice, while in a real film grain boundaries are often much faster.", "definitions": "The migration barrier is the highest saddle of the lowest path found on which the guest can travel without end, over the defect's lowest form. The pair has to travel as a whole, so the vacancy must also get round the guest, or leave it and come back. A binding energy is positive where the two attract. The activation energies are the highest saddle over the lone guest on its site, with and without the cost of making the vacancy, and hold at low temperature while few guests are paired. But where a vacancy costs less than the binding energy, most guests on these sites are paired in equilibrium, so the one with equilibrium vacancies counts from the pair, and equals the migration barrier. Clusters aren't allowed for. A guest that prefers another sort of site has to pay that difference too. A removed host atom goes to a reservoir at either of two limits. Each is where the host meets that pure element (face-centred cubic Ni; face-centred cubic Al) or, if that comes first, where the other element's vacancies cost nothing. Each method has its own limits, which are named as in r²SCAN. These are outer bounds, which ignore antisites, the host's other compounds and any that the guest would form. A relaxation volume is by how much the defect would swell the crystal at a fixed shape (which the bulk modulus also assumes), and directions are on the conventional cell's three axes.", "known_errors": "Against measurements, the main method's activation energies with equilibrium vacancies, taken at a pure element's chemical potential or midway between the two and not at these records' narrower limits, were 51% off on average (2.25 eV, and at worst 101% too high, for Mo in MoSi₂) for 10 cases in TiC, ZrC, NbC, NiAl, MoSi₂, TiSi₂, CoSi₂ and TiN, and 9 were too high. That misses our mark for the values. The other functionals erred alike. The cell's size and the search's limits explain a part. The rest, which wasn't tested, is probably that real samples are off stoichiometry, and diffuse by clusters of defects or along boundaries. So diffusion in a real film may be many decades faster. The barrier wasn't checked apart from the other terms. In tests, a final mesh 1.6 times as dense moved 9 barriers by 0.01 eV on average (0.4% of their size, and 0.03 eV at most), and 21 vacancies' formation energies by 0.03 eV on average (1.4% of their size, and 0.13 eV at most). Cells of twice the size moved 14 barriers by 0.09 eV on average (3.0% of their size, and 0.39 eV at most), and 12 vacancies' formation energies by 0.07 eV on average (2.3% of their size, and 0.29 eV at most). VASP in our DFT code's place moved 7 barriers by 0.01 eV on average (0.3% of their size, and 0.02 eV at most), and 4 vacancies' formation energies by 0.01 eV on average (0.3% of their size, and 0.02 eV at most). The search can miss a lower path or form. Of 53 routes that a test searched again, twice as hard and with other potentials, 4 ended with a saddle or a resting form over 0.1 eV lower, and 2 with one that much higher, by up to 23% of the barrier. Binding energies are less sure in proportion. The denser mesh moved 7 of them by 0.03 eV on average (9% of their size, and 0.06 eV at most), and the larger cells moved 10 by 0.04 eV (10%, and 0.14 eV at most).", "doubts": ["Some of these results are doubtful; see the notes after them."], "host": {"name": "Ni₂Al₃", "structure": "Ni₂Al₃ type", "space_group": "P-3m1 (164)", "r²SCAN lattice constants, Å": [4.005, 4.005, 4.869], "r²SCAN bulk modulus, GPa": 145, "supercell": "90 sites, at least 11.96 Å from their images", "formation energy, eV per atom": {"r²SCAN": -0.64, "PBEsol": -0.62, "RPBE": -0.6, "optB86b-vdW": -0.62}, "r²SCAN mean Bader charges, e": {"Ni": -2.75, "Al": 1.83}, "r²SCAN chemical potentials, in eV from the pure elements'": {"Ni-rich": {"Ni": 0.0, "Al": -1.06}, "Al-rich": {"Ni": -1.6, "Al": 0.0}}}, "values": {"migration barrier, eV": {"r²SCAN": 0.99, "PBEsol": 0.91, "RPBE": 0.87, "optB86b-vdW": 0.86}, "vacancy's formation energy, eV": {"against pure Al": {"r²SCAN": 3.22, "PBEsol": 3.15, "RPBE": 2.77, "optB86b-vdW": 2.96}, "Ni-rich": {"r²SCAN": 2.15, "PBEsol": 2.12, "RPBE": 1.78, "optB86b-vdW": 1.93}, "Al-rich": {"r²SCAN": 3.22, "PBEsol": 3.15, "RPBE": 2.77, "optB86b-vdW": 2.96}}, "activation energy with equilibrium vacancies, eV": {"Ni-rich": {"r²SCAN": 2.95, "PBEsol": 2.75, "RPBE": 2.46, "optB86b-vdW": 2.55}, "Al-rich": {"r²SCAN": 4.01, "PBEsol": 3.79, "RPBE": 3.45, "optB86b-vdW": 3.58}}, "binding energy of the lowest pair, eV": {"r²SCAN": 0.2, "PBEsol": 0.27, "RPBE": 0.19, "optB86b-vdW": 0.24}, "activation energy at a fixed concentration of vacancies, eV": {"r²SCAN": 0.8, "PBEsol": 0.63, "RPBE": 0.68, "optB86b-vdW": 0.62}, "the path's highest hop that moves the guest": {"in which": "the guest moves 2.41 Å", "its top over the lowest pair, eV": {"r²SCAN": 0.83, "PBEsol": 0.91, "RPBE": 0.73, "optB86b-vdW": 0.84}}, "directions": "That barrier is for travel within the (0 0 1) plane or any equivalent. A vacancy that goes further than 5.2 Å from the guest wasn't tried, and might open more directions at that barrier.", "migration barrier in all three dimensions (an upper bound), eV": {"r²SCAN": 1.68, "PBEsol": 1.66, "RPBE": 1.53, "optB86b-vdW": 1.59}, "agreement": "r²SCAN, PBEsol, RPBE and optB86b-vdW put the migration barrier from 0.86 to 0.99 eV, a spread of 13% of r²SCAN's value."}, "rates": {"about": "Each is log₁₀ of a rate in s⁻¹, as ν exp(−E/kT) with that functional's energy. ν is 4.5 THz, the frequency in a sine-shaped well of the limiting hop's r²SCAN height, length and mass. That leaves out the entropy and the number of equivalent hops, which can add two or more decades, and an error of 0.1 eV is 0.75 decades at 400 °C.", "one pair's passages over the highest saddle": {"100 °C": {"r²SCAN": -0.8, "PBEsol": 0.4, "RPBE": 0.9, "optB86b-vdW": 1.1}, "400 °C": {"r²SCAN": 5.2, "PBEsol": 5.9, "RPBE": 6.1, "optB86b-vdW": 6.2}, "800 °C": {"r²SCAN": 8.0, "PBEsol": 8.4, "RPBE": 8.6, "optB86b-vdW": 8.6}}}, "the lowest form, in r²SCAN": {"form": "The guest is on a site of Al, 0.28 Å from its centre. Empty or shared site: Ni (2.2 Å from the guest). An atom of Ni (2.7 Å from the guest) stands on a site of Al.", "guest's nearest atoms' distances, Å": {"Ni": [2.64, 2.66, 2.71, 2.71, 2.72], "Al": [2.7, 2.7, 2.98, 2.98, 3.05]}, "guest's Bader charge, e": -0.45, "guest's Bader volume, Å³": 21.2, "guest's moment, μB": 0.0, "relaxation volume, Å³": -4.9, "atoms around the guest (x y z from it, Å)": "Ni -1.98 1.14 -1.32; Ni -2.06 1.19 1.19; Al 2.15 1.16 1.15; Al 0.07 -2.44 1.15; Ni 2.10 1.14 -1.27; Ni 0.06 -2.39 -1.27; Ni 0.06 -0.04 -2.71; Al 0.06 2.26 -1.94; Al -1.93 -1.18 -1.94; Al 2.04 -1.18 -1.94; Al -0.01 2.13 2.72; Al -1.85 -1.06 2.72"}, "the highest saddle, in r²SCAN": {"on a hop in which": "an atom of Al moves 2.43 Å", "that atom's nearest atoms' distances, Å": {"Ni": [2.23, 2.24]}, "guest's nearest atoms' distances, Å": {"Ni": [2.53, 2.57, 2.6, 2.64, 2.64], "Al": [2.67, 2.67, 2.69, 2.86, 2.88, 2.89]}, "guest's Bader charge, e": -0.67, "guest's Bader volume, Å³": 19.8, "guest's moment, μB": 0.0, "relaxation volume, Å³": 1.5, "atoms around the guest (x y z from it, Å)": "Ni 0.01 0.00 2.53; Ni 0.02 -0.01 -2.57; Ni -2.04 1.16 -1.12; Ni 2.08 1.19 -1.11; Ni 0.02 -2.39 -1.10; Al 0.02 -2.29 1.37; Al 1.99 1.15 1.37; Al -1.98 1.23 1.35; Al 0.00 2.29 -1.72; Al -1.96 -1.16 -1.76; Al 2.00 -1.16 -1.74"}, "path": {"about": "Energies here are r²SCAN's with the quicker settings, over form A, which is the lowest with the final ones. These hops can be repeated without end, and each round advances the guest by 2.0 Å along [0 1 0] on average.", "forms": {"A": {"energy, eV": 0.0, "form": "The guest is on a site of Al, 0.28 Å from its centre. Empty or shared site: Ni (2.2 Å from the guest). An atom of Ni (2.7 Å from the guest) stands on a site of Al."}, "B": {"energy, eV": 0.22, "form": "The guest is on a site of Al, 0.16 Å from its centre. Empty site: Al (2.6 Å from the guest)."}, "C": {"energy, eV": 0.39, "form": "The guest is on a site of Al, 0.07 Å from its centre. Empty site: Al (4.0 Å from the guest)."}, "D": {"energy, eV": 0.38, "form": "The guest is on a site of Al, 0.07 Å from its centre. Empty site: Al (4.8 Å from the guest)."}}, "hops": [{"from": "B", "to": "C", "in which": "an atom of Al moves 2.51 Å", "top, eV": 1.0}, {"from": "C", "to": "D", "in which": "an atom of Al moves 2.43 Å", "top, eV": 1.06}, {"from": "D", "to": "C", "in which": "an atom of Al moves 2.43 Å", "top, eV": 1.06}, {"from": "C", "to": "B", "in which": "an atom of Al moves 2.51 Å", "top, eV": 1.0}, {"from": "B", "to": "B", "in which": "the guest moves 2.41 Å", "top, eV": 0.86}]}, "notes_on_the_results": {"doubts": ["A host atom's hop limits the path, and atoms can take wrong sites well under its top. Cycles with two host atoms on wrong sites weren't tried, so the barrier is an upper bound.", "The host's atoms are arranged otherwise in the lowest pair than round the lone vacancy. The other methods take r²SCAN's choice for each, which may itself make their binding energies differ."]}, "run_times": ["r²SCAN relaxation of the perfect supercell, in our DFT code (90 atoms): 26 s on 16 vCPUs (AMD EPYC).", "r²SCAN single points at the full cutoff, on the fine mesh with a search for lower electronic states, and on the coarse mesh, in our DFT code, 11 runs (89 to 90 atoms): 25 to 56 s each on one H100.", "single points in PBEsol, RPBE, optB86b-vdW, in our DFT code, 4 runs (89 to 90 atoms): 9 to 72 s each on one H100.", "relaxations of a reference crystal or molecule in each functional, in our DFT code, 8 runs (1 to 5 atoms): 6 to 34 s each on 8 vCPUs (AMD EPYC, Intel Xeon).", "a search for forms and paths with the learned potential PET-MAD-S 1.6, which only proposes structures (89 atoms): 939 s on 8 vCPUs (Intel Xeon).", "a stretch of the search for the lowest path, which is many r²SCAN relaxations and elastic bands, in our DFT code (89 atoms): 104 s on one H100.", "a search for single sites' forms with the learned potential PET-MAD-S 1.6, which only proposes structures, 2 runs (89 to 90 atoms): 126 to 449 s each on 4 vCPUs (AMD EPYC).", "r²SCAN relaxations of one site, in our DFT code, 2 runs (89 to 90 atoms): 73 to 208 s each on 8 vCPUs (AMD EPYC, AMD EPYC 9755)."]}